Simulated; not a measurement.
{"material": "amorphous Si₅₀B₂₆Al₂₄ oxide", "nominal_atomic_percent": {"Al": 8.73, "B": 9.45, "O": 63.64, "Si": 18.18}, "how_its_cells_were_made": "The learned potential PET-MAD-S 1.6 cooled 6 melts of about 99 atoms (starting temperature 3900 to 4500 K) at 110 to 120 K/ps, with its pressure corrected to DFT's, to 45% of their starting temperature, and then to 300 K in a few ps. VASP, in r²SCAN+rVV10 without spin, then relaxed each glass's atoms and volume at 0 K. Springs kept the hot anions from pairing. So fast a quench leaves more disorder than a real glass has, and the composition may really crystallise or unmix.", "cell": "Number 1 of 6. One cell's values scatter about the glass's.", "atoms_in_the_cell": {"Al": 9, "B": 9, "O": 63, "Si": 18}, "structure": {"method": "A learned potential's quench, last relaxed in r²SCAN+rVV10 by our DFT code.", "cubic_cell_side_angstrom": 10.859, "positions_angstrom": {"Al": [[6.73, 6.75, 8.97], [8.67, 7.78, 5.18], [4.98, 6.67, 3.15], [9.13, 5.0, 9.97], [10.85, 3.06, 6.95], [3.98, 5.38, 5.62], [9.58, 5.97, 7.36], [0.67, 1.98, 9.66], [9.06, 9.34, 2.88]], "B": [[3.09, 0.44, 10.04], [0.93, 4.77, 8.81], [5.42, 4.56, 10.1], [8.53, 2.68, 8.53], [6.57, 1.2, 7.92], [2.68, 6.34, 8.05], [2.47, 6.03, 1.77], [3.42, 3.33, 3.85], [7.41, 7.87, 2.41]], "O": [[10.5, 9.83, 2.1], [10.57, 5.43, 8.86], [7.68, 10.32, 3.23], [6.2, 5.65, 10.24], [2.99, 10.04, 9.45], [8.06, 8.56, 1.33], [2.97, 7.59, 8.53], [4.67, 8.98, 6.34], [4.42, 9.19, 1.1], [7.12, 8.26, 9.73], [5.2, 4.35, 6.25], [0.92, 10.8, 4.21], [8.4, 7.66, 3.35], [10.04, 7.63, 6.86], [9.69, 9.21, 4.66], [2.07, 5.43, 8.92], [9.51, 0.92, 5.13], [5.39, 5.16, 2.51], [9.1, 9.72, 7.95], [5.15, 3.7, 0.29], [2.88, 6.0, 6.78], [3.45, 0.38, 6.42], [7.26, 1.86, 3.86], [3.23, 4.64, 4.23], [1.21, 1.12, 1.91], [1.15, 6.23, 1.86], [8.83, 10.27, 10.42], [10.67, 2.49, 0.19], [0.8, 3.41, 8.56], [5.67, 0.13, 4.95], [0.52, 3.72, 2.3], [10.41, 0.94, 8.85], [7.12, 8.27, 5.72], [3.17, 2.28, 4.68], [9.73, 5.29, 0.75], [2.14, 8.16, 0.14], [3.08, 5.0, 1.19], [6.46, 10.45, 0.2], [5.96, 0.07, 7.54], [2.25, 9.58, 2.4], [10.67, 4.73, 6.22], [2.24, 1.4, 9.75], [8.31, 5.98, 8.63], [9.62, 1.81, 2.6], [3.32, 7.12, 2.27], [6.13, 2.45, 7.73], [5.78, 6.88, 7.52], [6.12, 7.76, 2.52], [3.9, 3.0, 2.61], [4.81, 4.3, 8.91], [5.38, 0.49, 2.4], [4.1, 0.71, 0.08], [0.35, 10.04, 6.58], [9.14, 3.45, 4.61], [9.16, 2.91, 7.39], [3.44, 2.77, 7.32], [1.14, 1.96, 6.31], [10.16, 5.6, 3.5], [8.43, 3.41, 9.63], [7.87, 1.22, 8.56], [0.64, 8.75, 8.87], [4.93, 6.79, 4.95], [8.71, 5.99, 5.62]], "Si": [[10.75, 5.19, 2.01], [2.75, 1.84, 6.18], [4.88, 3.48, 7.54], [9.09, 0.08, 9.0], [4.91, 10.56, 6.29], [7.56, 9.32, 10.8], [9.69, 4.91, 4.87], [8.86, 1.96, 4.03], [10.55, 10.52, 5.19], [0.97, 10.54, 2.62], [5.7, 7.73, 6.18], [0.07, 2.27, 1.73], [5.08, 10.68, 0.98], [3.0, 8.57, 1.44], [4.46, 4.18, 1.65], [10.52, 9.0, 7.61], [2.18, 8.66, 9.43], [6.49, 0.45, 3.59]]}}, "density": {"method": "The volume that VASP's r²SCAN+rVV10 gave after the learned potential's quench.", "known_error": "It was 4% from the measured density (root mean square) in 45 oxide glasses and dense films.", "g_per_cm3": 2.4}, "thermal_conductivity": {"method": "Calculated by the harmonic theory of Allen and Feldman, in r²SCAN+rVV10 without spin, by our plane-wave PAW DFT code. That relaxed the cell's atoms again at its volume, to 0.003 eV/Å, and found its force constants by perturbation theory, at 500 eV and Γ. They were interpolated to 4×4×4 wavevectors, with the long-ranged forces of the Born charges. A mode's diffusivity sums its couplings to the others by the heat flux, and we gave that sum's delta function a Gaussian's standard deviation of 1.6 meV, which is four spacings of the lower half of the modes. The modes have Bose–Einstein statistics, and the structure is frozen at every temperature. Anharmonicity, the long free paths of sound waves, any electrons' heat and a film's interfaces are left out.", "known_error": "It usually reads low, and it failed its check on films. For about 55 bulk oxide glasses at room temperature, it gave a median 0.8 of the measured value, and 0.65 to 1.1 for eight in ten. About a quarter of those were measured as diffusivities, which we multiplied by our own heat capacities. For 19 oxide and nitride films the median was 0.8 too, but that range was 0.5 to 1.6, and it predicted the changes between one laboratory's films no better than assuming none. In–Zn and In–Ga–Zn oxides read 0.45 to 0.75, and no oxide of Hf or Zr could be checked. Other temperatures are nearly unchecked, and the cold values can be much lower still, as Si₃N₄'s was at 100 K.", "at_300_k_w_per_m_k": 0.852, "along_x_y_and_z_at_300_k_w_per_m_k": [0.733, 0.86, 0.964], "by_temperature_w_per_m_k": {"100 K": 0.403, "150 K": 0.572, "200 K": 0.695, "250 K": 0.784, "300 K": 0.852, "400 K": 0.945, "500 K": 1.0, "600 K": 1.04}}, "dielectric_response": {"method": "Perturbation theory in r²SCAN+rVV10 by our DFT code, on a shifted 2×2×2 mesh, with the ions' part from the harmonic modes at Γ. One soft mode can dominate that part in a cell.", "known_error": "These weren't themselves checked against measurements. In 356 oxide cells both constants were a median 2% above those of a method in VASP, whose static constant erred by about 25% against measured oxides. That one was 1.6 to 1.8 times too high for five of nine films with much La or Zr, and only 0.4 to 0.6 of the four highest measured constants, those of Nb₂O₅, SrTa₂O₆, LaLuO₃ and a bismuth borate.", "electronic_dielectric_constant": 2.33, "static_dielectric_constant": 4.73, "mean_born_charges_e": {"Al": 2.74, "B": 2.21, "O": -1.63, "Si": 3.23}}, "run_times": ["r²SCAN+rVV10 relaxation, perturbation theory with a field and Allen–Feldman sums in our DFT code (99 atoms): 405 s on 16 vCPUs (AMD EPYC)."]}